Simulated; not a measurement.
{"formula": "ZrAs2", "space_group": "P4/nmm", "property": "plasma frequency and Fermi velocity", "method": {"name": "r²SCAN", "program": "The DFT code and BoltzTraP2 26.3.1", "known_error": "In our tests on 28 metals, its plasma frequencies missed the measured ones by 13% in the median and were mostly too high, most of all in the magnets Fe and FeSn, at 1.7 and 2.6 times the measured."}, "notes": ["BoltzTraP2 interpolated the bands from 2763 irreducible k-points. The sums over the Fermi surface are at 300 K, without spin–orbit coupling. The plasma frequency is Drude's, unscreened. All electrons are taken to have one mean free path λ, which isn't calculated. Correlations that make electrons heavier are left out."], "structure": {"origin_choice": 2, "cell": {"a": 3.762, "c": 8.171}, "sites": [["Zr", "2c", 0.25, 0.25, 0.2688], ["As", "2a", 0.75, 0.25, 0], ["As", "2c", 0.25, 0.25, 0.619]], "relaxed_in": "r²SCAN", "starting_structure": "a calculated one from the Alexandria database"}, "values": {"plasma_frequency_eV": 5.28, "rms_fermi_velocity_1e5_m_per_s": 8.08, "resistivity_times_mean_free_path_1e-16_ohm_m2": 15.8, "lowest_plasma_frequency_eV": 2.47, "highest_plasma_frequency_eV": 6.22, "resistivity_times_mean_free_path_along_best_axis_1e-16_ohm_m2": 11.9, "resistivity_times_mean_free_path_along_worst_axis_1e-16_ohm_m2": 47.1}, "ground_state": {"method": "r²SCAN", "program": "dft", "energy_above_hull_meV_per_atom": 25, "magnetic_order": "none"}, "notes_on_the_results": {"notes": ["The plasma frequency is 6.22 eV in the ab plane and 2.47 along c, with a root mean square of 5.28. On their own k-mesh, these sums have 0.31 states per eV and atom at the Fermi level.", "The resistivity times λ is 11.9 × 10⁻¹⁶ Ω m² in the ab plane and 47.1 along c, with a harmonic mean of 15.8.", "The remaining notes are on the crystal's structure and ground state.", "The crystal lies 25 meV per atom above another structure of this formula, a measured one (COD 1530914) in space group Pnma."]}, "run_times": {"this_property": ["r²SCAN single point with band energies, 2 runs (6 atoms, 384 k-points): 9 s (bands at 72 k-points) and 10 s (bands at 180 k-points) on 4 vCPUs (AMD EPYC).", "r²SCAN single point with band energies, 7 runs (6 atoms, 384 k-points): from 5 s (bands at 320 k-points) to 26 s (bands at 2,763 k-points) on 16 vCPUs, summing to 79 s.", "BoltzTraP2, band interpolation and Boltzmann transport, 5 runs (6 atoms, 5 bands): from 8 s (72 irreducible k-points) to 69 s (2,763 irreducible k-points) on 4 vCPUs (Intel Xeon), summing to 1.9 min.", "Together these used 30 vCPU-minutes."]}}